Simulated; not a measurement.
{"formula": "HgTe", "space_group": "F-43m", "property": "dilute substitutional solute", "of": {"solute": "Sb"}, "method": {"name": "r²SCAN+rVV10 supercell, relaxed in a fixed cell and corrected for its strain", "program": "dft", "known_error": "In pure non-magnetic metals, plain r²SCAN missed 22 measured heats of solution by 0.13 eV on average and up to 0.5, 32 changes of volume by 0.6 Å³ and up to 3.8, with transition metals' the worst, and 18 bindings with a vacancy by 0.07 eV and up to 0.2, and all three heats at saturation were 0.3 to 0.7 eV too high; no compound was checked."}, "notes": ["One atom of Sb took the place of one of Te or Hg in a supercell of 54 atoms that repeats every 13.8 Å, and the atoms were relaxed in the fixed cell. Each of two unlike sites was calculated.", "No site between the atoms was calculated. Each relaxation kept its starting symmetry, so a lower form with less would have been missed. Zero-point motion and the entropy of vibrations are left out.", "The values leave out spin–orbit coupling."], "caution": "Some of these results are doubtful; see the notes after them.", "values": {"heat_of_solution_from_its_element_eV": null, "replaces_at_saturation": "Te", "heat_of_solution_at_saturation_eV": 0.59, "change_of_volume_Å3_per_solute_atom": null}, "structure": {"cell": {"a": 6.526}, "sites": [["Hg", "4a", 0, 0, 0], ["Te", "4c", 0.25, 0.25, 0.25]], "relaxed_in": "r²SCAN+rVV10", "starting_structure": "a measured one from the Crystallography Open Database"}, "ground_state": {"method": "r²SCAN+rVV10", "program": "dft", "energy_above_hull_meV_per_atom": 0, "magnetic_order": "none"}, "notes_on_the_results": {"notes": ["With the Sb on Hg, a check fails. The electrons or holes that it frees crowd the bands of so small a supercell, which can make its energy far too high. So any figure below for the heat of solution and the change of volume is only as calculated, and doesn't count as a value.", "Its heat of solution on Te is 0.59 eV, counted from rhombohedral Sb (space group R-3m). That is for the growth of the host that favours the solute most, with a chemical potential, counted from the element at 0 K, of −0.32 eV for Te, in equilibrium with elemental Hg. It would be 1.39 eV on Hg, in the growth that favours each. None of the compounds of Sb that were calculated would form first in that growth, so the heat at saturation is the same. The higher that is, the less dissolves.", "Relaxing moves the nearest atoms: 4 Hg by 0.12 Å inwards on average. By the cell's stress and the host's bulk modulus, each atom of Sb would shrink the crystal by 4.2 Å³, or 12% of a mean atom's volume. No moment was put on the solute.", "Only the neutral solute was calculated. The host's bands only touch or overlap slightly, so the real crystal may have a gap, and a charged solute may then cost less.", "The remaining notes are on the crystal's structure and ground state.", "The ground state's bands, in r²SCAN+rVV10, touch or overlap only slightly, and that functional can close a real gap."]}, "run_times": {"this_property": ["Choice of a supercell: 4 s on 16 vCPUs (AMD EPYC).", "r²SCAN+rVV10 single point, 3 runs (2 atoms, 15×15×15 k-mesh): 7 to 9 s each on 4 vCPUs (AMD EPYC), summing to 23 s.", "r²SCAN+rVV10 single point, 2 runs (54 atoms, 5×5×5 k-mesh): 93 s to 2.0 min each on 16 vCPUs (AMD EPYC).", "r²SCAN+rVV10 relaxation in a fixed cell, 4 runs (54 atoms, 2×2×2 k-mesh): from 30 s (3 steps) to 35 s (4 steps) on 16 vCPUs (AMD EPYC), summing to 2.2 min.", "Together these used 94 vCPU-minutes.", "Its runs, timed or not, include those on the perfect crystal, but not any shared ones behind its elements' energies and its competing phases."]}}